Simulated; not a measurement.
{"formula": "VB2", "space_group": "P6/mmm", "property": "lattice thermal conductivity", "of": {"temperature_K": 600}, "method": {"name": "the phonons' Boltzmann equation with three-phonon, four-phonon and isotope scattering but none by electrons, and wave-like tunnelling between branches, on forces from r²SCAN", "program": "The DFT code, phono3py 4.13 and FourPhonon 1.3, with our own scripts for the force constants", "known_error": "In our test on six metals, against the lattice's part in published calculations that have the electrons' scattering, three came within 15% and three were about 2 to 4 times too high, and four carbides and nitrides that we checked for their high values were 4 to 9 times too high."}, "notes": ["The conductivity is a mean over directions, for the perfect lattice as it is at 0 K, whether or not that survives to this temperature.", "The force constants were fitted to the forces in 78 randomly displaced supercells, without the long-range forces of Born charges, which need a gap.", "In r²SCAN the crystal has no gap, or one of under 0.1 eV. Heat that electrons carry, which is most of a good metal's, is left out, and so is their scattering of phonons. In our test, InAs, InSb and black phosphorus, whose calculated gaps are under 0.1 eV, came within 13% of their measured conductivities. Cu, TiC and θ-TaN came within 15% of the lattice's part in published calculations that have that scattering, but W was 4 times as high. Al was about 2 to 3.5 times as high as published even without it.", "The strongest bonds set the cubic forces' share, which says little of a loosely held atom.", "The carriers' medians are weighted by the heat that each mode carries, and that of the free path needn't be the product of the other two. These medians follow whichever modes still carry the heat, so more scattering can raise them.", "Branches are counted from the lowest at each wavevector.", "The phonons' mesh has 6,137 wavevectors, and a listed mode's share of the heat is that of all its equivalent wavevectors together. The modes nearest Γ also stand for the longer waves that the mesh misses, so their shares, and those of the lowest frequencies, depend on the mesh.", "The grains' walls are taken to scatter every phonon.", "The heat capacity and the diffusivity too are the vibrations' alone.", "The supercells' electrons are smeared by 0.2 eV, which weakens any anomaly that comes from the Fermi surface.", "Wavevectors q are in the reciprocal axes of the conventional cell."], "caution": "Some of these results are doubtful; see the notes after them.", "structure": {"cell": {"a": 2.986, "c": 3.013}, "sites": [["V", "1a", 0, 0, 0], ["B", "2d", "1/3", "2/3", 0.5]], "relaxed_in": "r²SCAN", "starting_structure": "a measured one from the Crystallography Open Database"}, "values": {"conductivity_W_per_m_K": 41, "conductivity_by_axis_W_per_m_K": {"a": 44, "b": 44, "c": 33}, "isotopically_pure_conductivity_W_per_m_K": 42, "conductivity_in_100_nm_grains_W_per_m_K": 22, "lattice_thermal_diffusivity_mm2_per_s": 8.9, "isochoric_heat_capacity_MJ_per_m3_K": 4.57, "heat_carriers": {"median_free_path_nm": 99, "median_speed_km_per_s": 6.2, "median_lifetime_ps": 16, "percent_of_heat_capacity_that_carries_half_the_heat": 0.88}, "frequency_below_which_heat_is_carried_cm-1": {"50%": 159, "90%": 549}, "percent_of_heat_by_frequency_cm-1": {"0 to 100": 19, "100 to 200": 52, "200 to 300": 16, "300 to 400": 1, "400 to 500": 1, "500 to 600": 4, "600 to 700": 4, "over 700": 3}, "percent_of_heat_by_branch": {"1": 28, "2": 24, "3": 35, "4": 1, "5": 1, "6": 2, "7 to 9": 9}, "modes_that_carry_the_most_heat": [{"branch": 3, "at": "q = (1/19, 0, 0)", "equivalent_wavevectors": 6, "frequency_cm-1": 79, "speed_km_per_s": 11, "lifetime_ps": 47, "percent_of_heat": 4.7}, {"branch": 3, "at": "q = (1/19, 0, 1/17)", "equivalent_wavevectors": 12, "frequency_cm-1": 100, "speed_km_per_s": 10, "lifetime_ps": 19, "percent_of_heat": 2.8}, {"branch": 3, "at": "q = (1/19, 1/19, 0)", "equivalent_wavevectors": 6, "frequency_cm-1": 133, "speed_km_per_s": 10, "lifetime_ps": 42, "percent_of_heat": 2.6}, {"branch": 3, "at": "q = (1/19, 1/19, 1/17)", "equivalent_wavevectors": 12, "frequency_cm-1": 145, "speed_km_per_s": 9.8, "lifetime_ps": 24, "percent_of_heat": 2.5}, {"branch": 3, "at": "q = (1/19, 0, 2/17)", "equivalent_wavevectors": 12, "frequency_cm-1": 145, "speed_km_per_s": 9.0, "lifetime_ps": 25, "percent_of_heat": 2.1}, {"branch": 1, "at": "q = (1/19, 0, 1/17)", "equivalent_wavevectors": 12, "frequency_cm-1": 63, "speed_km_per_s": 6.6, "lifetime_ps": 34, "percent_of_heat": 2.0}, {"branch": 3, "at": "q = (2/19, 0, 1/17)", "equivalent_wavevectors": 12, "frequency_cm-1": 161, "speed_km_per_s": 9.4, "lifetime_ps": 19, "percent_of_heat": 1.8}, {"branch": 3, "at": "q = (0, 0, 1/17)", "equivalent_wavevectors": 2, "frequency_cm-1": 65, "speed_km_per_s": 9.8, "lifetime_ps": 63, "percent_of_heat": 1.6}], "heat_capacity_weighted_anharmonic_linewidth_percent_of_frequency": 0.92, "cubic_forces_at_classical_thermal_displacements_percent_of_harmonic": 18, "four_phonon_percent_of_heat_carrying_phonons_scattering": 4, "tunnelling_percent_of_conductivity": 0}, "ground_state": {"method": "r²SCAN", "program": "dft", "energy_above_hull_meV_per_atom": 0, "magnetic_order": "none"}, "notes_on_the_results": {"notes": ["Its phonons live so long that scattering by electrons, which is left out, may well dominate. So the conductivity may be several times too high, and fall too fast with temperature.", "The conductivity would be 5% higher without four-phonon scattering, and 3% lower in the relaxation-time approximation.", "Our own correction for the longest sound waves, which phono3py's mesh samples poorly, gives 8% of the conductivity.", "A separate calculation of its harmonic spectrum, by frozen waves, found no imaginary mode at its own wavevectors."]}, "run_times": {"this_property": ["Drawing of randomly displaced supercells: 1 s on 4 vCPUs (Intel Xeon).", "r²SCAN single point, 72 runs: from 4 s (24 atoms, 72 k-points) to 34 s (30 atoms, 180 k-points) on 16 vCPUs, summing to 14 min.", "r²SCAN single point, 10 runs: from 18 s (18 atoms, 108 k-points) to 37 s (21 atoms, 90 k-points) on 4 vCPUs, summing to 4.3 min.", "phono3py and FourPhonon, phonon Boltzmann transport with three-phonon scattering and randomly sampled four-phonon processes, after a fit of force constants to given forces (3 atoms, 6,137 three-phonon q-points): 5.2 min on 16 vCPUs (Intel Xeon).", "Together these used 5.4 vCPU-hours."]}}